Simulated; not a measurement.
{"material": "amorphous Ti₅₄Ba₂₄Nb₂₂ oxide", "family": "optical oxide films and glasses", "design": {"base": "Ti", "second": "Nb", "second_percent": 22, "third": "Ba", "third_percent": 24, "fourth": null, "fourth_percent": 0}, "nominal_atomic_percent": {"Ba": 8.36, "Nb": 7.67, "O": 65.16, "Ti": 18.82}, "method": "One cell of this glass, which learned potentials quenched from the melt and DFT then relaxed. One cell's values scatter about the glass's. Springs kept the hot anions from pairing. So fast a quench leaves more disorder than a real glass has, and the composition may really crystallise or unmix. VASP then calculated the cells in r²SCAN+rVV10 at one k-point, without spin. A cell counts as relaxed if no force is over 0.15 eV/Å. A learned potential proposes how the ions follow a strain or a field, and directions in which it slides are pinned. That can leave one cell's modulus a fifth too high. The moduli are Voigt's averages, an upper bound. Neighbours are counted within 1.32 times the cation's usual distance to its three nearest anions, and their means are over the cations. The mean bond length averages each kind of bond's median. The formation energy is from the elements' crystals and molecules, whose runs had their own cutoff and k-meshes, with no correction. The electrons' responses are plain r²SCAN's. The spectrum is of independent electrons on a finer mesh, with the empty bands raised by HSE06's shift. Tauc's line is fitted where α is 30,000 to 200,000 per cm, and no gap is given where it ends well below the cells' lowest transitions. The index is at 633 nm, from ε∞ in a finite field, with that spectrum's dispersion.", "check_against_measurements": {"summary": "Against measurements on dense films and bulk glasses of oxides and oxynitrides, this method's mean error, and its root-mean-square error in a change, were: density 1% low and 5% (45 cases); Young's modulus 18% low and 21% (29 cases); index 1% high and 3% (34 cases); dielectric constant κ 3% low and 37% (76 cases); Tauc gap 13% low and 23% (31 cases, and 1 with no value). Over amorphous materials of all sorts, they were 1% high and 2% for 50 bond lengths, and 1% high and 13% for 53 coordination numbers. No formation energy or thermal conductivity was compared.", "properties": {"density": {"bar": "met", "least_change_taken_as_resolved": "12%"}, "Young's modulus": {"bar": "missed, with an error in a change of 21% (23% among films), against a bar of 11% and 64% for predicting no change", "least_change_taken_as_resolved": "26%"}, "refractive index": {"bar": "missed, with an error in a change of 4.1% among films, against a bar of 3.5% and 19% for predicting no change", "least_change_taken_as_resolved": "7%"}, "dielectric constant κ": {"bar": "missed, with an error in a change of 37% (45% among films), against a bar of 15% and 90% for predicting no change", "least_change_taken_as_resolved": "57%"}, "Tauc gap": {"bar": "missed, with an error in a change of 23%, against a bar of 9% and 39% for predicting no change", "least_change_taken_as_resolved": "26%"}, "mean bond length": {"bar": "missed, with an error in a change of 2.7% among films, against a bar of 2% and 22% for predicting no change", "least_change_taken_as_resolved": "4%"}, "mean coordination number": {"bar": "missed, with an error in a change of 13% (15% among films), against a bar of 10% and 69% for predicting no change", "least_change_taken_as_resolved": "17%"}}}, "atoms_in_the_cell": {"Ba": 9, "Nb": 6, "O": 64, "Ti": 20}, "density_g_per_cm3": 4.519, "youngs_modulus_gpa": 79.477, "mean_coordination": 6.229, "mean_bond_length_angstrom": 2.232, "formation_energy_ev_per_atom": -3.289, "bulk_modulus_gpa": 79.579, "shear_modulus_gpa": 29.799, "failures": [], "structure_from_the_learned_potential": {"cubic_cell_side_angstrom": 11.125, "positions_angstrom": {"Ba": [[3.15, 9.895, 10.658], [1.103, 1.839, 1.148], [4.462, 3.658, 6.405], [9.272, 9.16, 6.305], [8.728, 1.886, 7.837], [4.763, 10.842, 7.093], [3.277, 5.928, 9.872], [5.607, 2.333, 11.019], [4.815, 7.441, 4.834]], "Nb": [[8.486, 5.358, 7.38], [8.891, 3.741, 0.796], [2.63, 2.503, 9.122], [3.429, 0.832, 3.654], [10.35, 10.011, 9.908], [3.944, 4.278, 2.331]], "O": [[1.626, 3.561, 10.472], [10.189, 4.532, 7.874], [0.355, 5.773, 10.024], [6.748, 2.801, 5.305], [2.064, 3.977, 2.673], [0.924, 9.003, 5.891], [10.224, 8.555, 0.263], [7.372, 0.538, 2.93], [3.197, 1.309, 10.385], [0.874, 6.399, 1.598], [5.69, 8.556, 6.926], [2.842, 2.353, 4.731], [2.6, 8.122, 3.906], [0.601, 10.792, 10.688], [9.641, 7.488, 2.839], [3.155, 7.735, 0.681], [7.342, 4.222, 8.106], [10.516, 9.93, 4.053], [9.222, 5.943, 0.675], [3.633, 6.09, 2.769], [7.152, 4.464, 0.183], [1.542, 0.296, 3.367], [0.551, 2.02, 8.694], [2.731, 7.495, 7.847], [4.304, 4.429, 0.592], [7.193, 6.402, 3.49], [2.722, 1.452, 7.493], [3.122, 10.466, 5.02], [10.941, 5.055, 3.871], [6.592, 0.759, 9.086], [4.02, 10.612, 2.22], [6.234, 8.898, 3.112], [0.307, 0.622, 5.848], [0.152, 6.734, 6.854], [7.975, 9.233, 8.87], [8.812, 10.918, 10.685], [6.369, 10.826, 0.698], [7.867, 7.107, 7.1], [8.736, 6.411, 9.393], [1.79, 10.124, 8.147], [10.184, 0.261, 2.072], [4.19, 3.469, 8.941], [7.41, 0.123, 6.125], [10.63, 3.999, 1.437], [1.699, 4.372, 8.11], [3.827, 2.129, 2.262], [5.535, 4.09, 3.331], [8.561, 4.02, 2.982], [6.089, 5.395, 5.696], [9.679, 3.369, 10.206], [8.695, 4.593, 5.579], [8.194, 2.039, 0.941], [0.085, 3.547, 5.771], [1.05, 8.992, 2.264], [5.311, 0.533, 4.225], [9.163, 1.664, 4.669], [6.947, 7.413, 0.772], [6.043, 6.577, 9.413], [8.458, 9.497, 1.95], [10.315, 10.873, 8.179], [10.926, 8.297, 8.999], [2.218, 4.956, 5.46], [0.096, 2.453, 3.548], [5.509, 9.358, 9.451]], "Ti": [[5.812, 10.546, 2.506], [8.504, 0.198, 1.461], [7.198, 1.181, 4.739], [0.148, 3.997, 9.425], [1.508, 3.642, 4.373], [0.763, 5.046, 6.704], [1.63, 9.577, 4.32], [6.929, 10.412, 9.977], [2.339, 7.389, 2.164], [10.222, 6.975, 10.345], [7.316, 6.147, 10.657], [6.567, 8.066, 8.334], [9.775, 3.565, 4.329], [7.626, 7.773, 2.403], [10.77, 0.727, 4.152], [10.368, 9.159, 2.312], [1.225, 8.234, 7.542], [10.515, 5.762, 2.255], [6.974, 4.702, 4.367], [0.987, 0.524, 7.563]]}}, "structure_relaxed_by_dft": {"cubic_cell_side_angstrom": 11.152, "positions_angstrom": {"Ba": [[3.132, 9.887, 10.548], [1.114, 1.844, 1.141], [4.573, 3.729, 6.444], [9.338, 9.175, 6.353], [8.729, 1.891, 7.82], [4.804, 10.867, 7.07], [3.128, 5.894, 10.067], [5.578, 2.339, 11.047], [4.926, 7.266, 4.78]], "Nb": [[8.281, 5.329, 7.284], [8.894, 3.746, 0.781], [2.582, 2.531, 9.127], [3.484, 0.832, 3.676], [10.378, 10.048, 9.917], [3.961, 4.278, 2.435]], "O": [[1.53, 3.566, 10.449], [10.118, 4.613, 7.821], [0.266, 5.783, 10.002], [6.768, 2.744, 5.296], [2.08, 3.94, 2.659], [1.05, 8.987, 5.89], [10.258, 8.588, 0.253], [7.381, 0.49, 2.914], [3.151, 1.33, 10.397], [0.958, 6.413, 1.56], [5.66, 8.521, 6.891], [2.914, 2.39, 4.731], [2.83, 8.31, 3.855], [0.594, 10.845, 10.71], [9.696, 7.495, 2.82], [3.24, 7.833, 0.726], [7.323, 4.18, 8.249], [10.561, 9.933, 4.065], [9.285, 5.947, 0.715], [3.527, 6.1, 2.812], [7.176, 4.47, 0.181], [1.591, 0.301, 3.356], [0.474, 2.084, 8.636], [2.704, 7.656, 8.216], [4.421, 4.495, 0.718], [7.278, 6.394, 3.529], [2.691, 1.47, 7.509], [3.13, 10.603, 5.077], [10.951, 5.042, 3.839], [6.604, 0.786, 9.099], [4.045, 10.713, 2.203], [6.237, 8.867, 3.088], [0.294, 0.587, 5.829], [0.258, 6.783, 6.864], [7.957, 9.286, 8.863], [8.826, 10.926, 10.71], [6.416, 10.821, 0.685], [7.94, 7.174, 7.2], [8.664, 6.436, 9.47], [1.701, 10.186, 8.156], [10.204, 0.246, 2.07], [4.13, 3.517, 8.984], [7.461, 0.086, 6.13], [10.615, 3.986, 1.476], [1.649, 4.407, 8.095], [4.011, 2.207, 2.327], [5.39, 4.356, 3.729], [8.485, 3.958, 3.022], [6.546, 5.381, 5.96], [9.657, 3.374, 10.218], [8.784, 4.45, 5.558], [8.207, 2.028, 0.946], [0.114, 3.522, 5.746], [1.055, 8.995, 2.317], [5.353, 0.468, 4.251], [9.2, 1.622, 4.614], [6.98, 7.428, 0.77], [5.978, 6.617, 9.415], [8.486, 9.495, 1.969], [10.307, 10.934, 8.203], [10.884, 8.337, 8.989], [2.225, 4.96, 5.47], [0.138, 2.425, 3.548], [5.505, 9.424, 9.419]], "Ti": [[5.837, 10.539, 2.486], [8.52, 0.197, 1.432], [7.228, 1.13, 4.732], [0.046, 4.011, 9.351], [1.541, 3.629, 4.395], [0.725, 5.056, 6.691], [1.695, 9.623, 4.334], [6.938, 10.453, 9.97], [2.39, 7.479, 2.187], [10.174, 6.986, 10.374], [7.241, 6.16, 10.646], [6.534, 8.107, 8.339], [9.839, 3.52, 4.284], [7.671, 7.788, 2.389], [10.799, 0.691, 4.118], [10.398, 9.164, 2.318], [1.222, 8.275, 7.622], [10.615, 5.79, 2.21], [7.119, 4.689, 4.363], [0.945, 0.565, 7.546]]}}, "run_times": ["melt and quench on the learned potential PET-MAD-S 1.6 (with VASP's single points, to correct its pressure), 6 runs (99 to 103 atoms): 7,675 to 8,806 s each on 4 vCPUs (AMD EPYC).", "r²SCAN+rVV10 relaxation in VASP, 6 runs (99 to 103 atoms): 1,124 to 5,695 s each on 16 vCPUs (AMD EPYC, Intel Xeon).", "r²SCAN response to a field in VASP, 4 runs (101 to 103 atoms): 1,573 to 2,948 s each on 16 vCPUs (AMD EPYC, Intel Xeon).", "r²SCAN+rVV10 force constants in VASP, 4 runs (101 to 103 atoms): 1,038 to 1,756 s each on 16 vCPUs (AMD EPYC, Intel Xeon).", "r²SCAN+rVV10 elastic constants in VASP, 6 runs (99 to 103 atoms): 1,138 to 4,080 s each on 16 vCPUs (AMD EPYC, Intel Xeon).", "HSE06 levels in VASP, 4 runs (101 to 103 atoms): 386 to 658 s each on 16 vCPUs (AMD EPYC, Intel Xeon).", "r²SCAN optical spectrum in VASP, 4 runs (101 to 103 atoms): 918 to 1,834 s each on 16 vCPUs (AMD EPYC, Intel Xeon)."]}